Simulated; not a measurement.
{"formula": "(NH4)3KCu2Cl8·4H2O", "space_group": "P-4", "property": "relaxed structure and formation energy", "method": {"name": "r²SCAN+U+rVV10 (U = 3 eV on Cu)", "program": "dft", "known_error": "On oxides, oxysalts and halides of mono- and divalent Cu in our tests, each left out of the fit of its elements' energies, it missed measured formation enthalpies by 0.02 eV per atom on average. Its competing phases and elements may have used any of our builds. Put on one zero, their energies agreed within 0.13 meV per atom in nine of ten, but about one magnetic run in fifty ended in another state."}, "notes": ["A learned potential took the relaxation's first steps, and DFT finished it. No distortion of lower symmetry was looked for, except any that an order of spins or orbitals brings, so the crystal may be unstable against one.", "The hull is built from a list of measured and predicted phases of these elements, in the same method. Most of those were relaxed by a learned potential and then loosely by DFT, which in a few left the potential's cell as it was.", "The energies of the metals with a U, and of O₂, F₂ and Cl₂, each have a shift that is fitted to measured formation enthalpies.", "The formation energy leaves out zero-point energy, which matters with so much hydrogen, and in our tests those of compounds rich in N–H bonds lay 0.06 to 0.19 eV per atom below their measured enthalpies.", "A label such as O1 counts that element's sites, in the structure's order.", "Our list of phases has no other structure of this formula, so none was compared.", "The relaxed crystal is itself among the listed phases, one from the Materials Project.", "In our tests on ten oxides and oxychlorides of divalent Cu, the gap in r²SCAN with a U missed measured ones by 0.4 eV on average, and was from 1.0 too narrow to 0.4 too wide.", "r²SCAN+U+rVV10 can choose the wrong magnetic order, or give one to a crystal that really has none."], "caution": "Some of these results are doubtful; see the notes after them.", "values": {"formation_energy_eV_per_atom": -0.911, "energy_above_hull_meV_per_atom": 3, "band_gap_eV": 2.06, "gap_is_direct": false, "least_direct_gap_eV": 2.42, "density_g_per_cm3": 2.19, "volume_Å3_per_atom": 11.51, "magnetic_order": "ferromagnetic", "kind_of_order_is_decided_in_this_method": false, "net_moment_μB_per_formula_unit": 2.0, "dimensions_of_bonding": 2, "is_polar": false, "nearest_neighbours_Å": {"O–H": 0.98, "N–H": 1.03, "Cu–O": 1.95, "H–Cl": 2.11, "Cu–Cl": 2.27, "K–Cl": 3.26}, "neighbours": {"K": "8 Cl (4 at 3.26 and 4 at 3.30 Å) [KCl₈ cube]", "Cu": "2 O at 1.95 Å (180° apart) and 4 Cl (2 at 2.27 and 2 at 2.90 Å) [CuO₂Cl₄ octahedron, uneven bonds]", "O1 and O2": "2 H at 0.98 Å (109° apart) and 1 Cu at 1.95 Å", "N1, N2 and N3": "4 H at 1.03 Å", "H1, H4 and H5": "1 N at 1.03 Å, facing 1 Cl at 2.27 to 2.28 Å (N–H···Cl 174 to 175°)", "H2 and H3": "1 O at 0.98 Å, facing 1 Cl at 2.11 to 2.14 Å (O–H···Cl 173 to 174°)", "Cl1": "1 Cu at 2.27 Å and 1 K at 3.26 Å", "Cl2": "2 H at 2.11 and 2.14 Å (bonded to other atoms), 1 Cu at 2.90 Å and 1 K at 3.30 Å"}, "lowest_mixture_of_other_formulas": [{"formula": "(NH4)2CuCl4·2H2O", "space_group": "Pm", "share_of_atoms": 0.829, "formation_energy_eV_per_atom": -0.818, "structure_is_from": "the Materials Project"}, {"formula": "K2CuCl4·2H2O", "space_group": "P4_2/mnm", "share_of_atoms": 0.171, "formation_energy_eV_per_atom": -1.377, "structure_is_from": "the Materials Project"}], "energy_above_that_mixture_meV_per_atom": 3}, "structure": {"cell": {"a": 7.449, "c": 7.886}, "sites": [["K", "1a", 0, 0, 0], ["Cu", "2g", 0, 0.5, 0.2474], ["O", "2g", 0, 0.5, 0.0007], ["O", "2g", 0, 0.5, 0.4946], ["N", "1b", 0, 0, 0.5], ["N", "1c", 0.5, 0.5, 0], ["N", "1d", 0.5, 0.5, 0.5], ["H", "4h", 0.0786, 0.081, 0.5752], ["H", "4h", 0.0751, 0.4242, 0.5668], ["H", "4h", 0.0762, 0.4252, 0.9284], ["H", "4h", 0.4178, 0.4226, 0.5752], ["H", "4h", 0.4186, 0.4218, 0.9248], ["Cl", "4h", 0.2126, 0.281, 0.2462], ["Cl", "4h", 0.2246, 0.2743, 0.7498]], "relaxed_in": "r²SCAN+U+rVV10 (U = 3 eV on Cu)", "before_relaxation": {"source": "a calculated one from the Materials Project", "space_group": "P-4", "cell": {"a": 7.68, "c": 8.007}, "sites": [["K", "1a", 0, 0, 0], ["Cu", "2g", 0, 0.5, 0.249], ["O", "2g", 0, 0.5, 0.0033], ["O", "2g", 0, 0.5, 0.4944], ["N", "1b", 0, 0, 0.5], ["N", "1c", 0.5, 0.5, 0], ["N", "1d", 0.5, 0.5, 0.5], ["H", "4h", 0.0723, 0.0837, 0.5744], ["H", "4h", 0.0747, 0.4262, 0.5665], ["H", "4h", 0.075, 0.4264, 0.9313], ["H", "4h", 0.4157, 0.4283, 0.5746], ["H", "4h", 0.4161, 0.428, 0.9255], ["Cl", "4h", 0.2038, 0.2856, 0.246], ["Cl", "4h", 0.2178, 0.2865, 0.7478]]}}, "notes_on_the_results": {"notes": ["The lowest orders that were compared lie within 1 meV per magnetic atom of each other, so in this method the crystal would order only below about 10 K, if at all, unless other pairs of spins couple more strongly.", "The strongest bonds, judged by their lengths, form layers and separate NH₄ groups, and the shortest contact between those is H–Cl at 2.14 Å. That joins two of one kind of part, and not parts of different kinds. Between atoms other than H it is O–Cl at 3.11 Å.", "The formation energy is relative to bcc K, Cu's fitted energy, O₂'s fitted energy, N₂ molecules, H₂ molecules and Cl₂'s fitted energy.", "The magnetic order is undecided, since the lowest states are too close to rank with confidence.", "The gap depends on the order: in r²SCAN+U+rVV10 and on the same k-points, another state, with opposed spins and no net moment, has a gap that is 0.10 eV wider.", "Occupations of the d shells' natural orbitals, out of 1 for each spin, with U = 3 eV on Cu: Cu, majority 1.00 × 3, 0.99 × 2 and minority 1.00 × 3, 0.99, 0.34.", "The electrons with a U may settle in several states, and this is the lowest that a search found in this cell.", "The band gap runs from the top of the valence bands at Γ in the majority spin to the bottom of the conduction bands at Γ in the other. The least direct gap within one spin lies at Γ."]}, "run_times": {"relaxation_and_ground_state": ["The learned potential PET-MAD, first guess at the structure, which DFT may not use (38 atoms): 15 s on 4 vCPUs (Intel Xeon).", "r²SCAN+U+rVV10 single point, 13 runs (spin-polarised): from 9 s (38 atoms, 3×3×3 k-mesh, light settings) to 71 s (76 atoms, 18 k-points, light settings) on 16 vCPUs (Intel Xeon), summing to 4.8 min.", "r²SCAN+U+rVV10 single point (38 atoms, 3×3×3 k-mesh, light settings): 8 s on 4 vCPUs (AMD EPYC).", "r²SCAN+U+rVV10 search for the lowest filling of the orbitals, 2 runs (38 atoms, 8 k-points, spin-polarised, light settings): 25 s to 2.5 min each on 4 vCPUs (AMD EPYC).", "r²SCAN+U+rVV10 relaxation, 5 runs (spin-polarised): from 22 s (38 atoms, 3×3×3 k-mesh, 6 steps) to 2.0 min (76 atoms, 64 k-points, 2 steps) on 16 vCPUs (Intel Xeon), summing to 4.7 min.", "r²SCAN+U+rVV10 single point with band energies, 2 runs (38 atoms, 128 k-points, spin-polarised): 28 s (bands at 3 k-points) and 59 s (bands at 26 k-points) on 16 vCPUs (Intel Xeon).", "Together these used 3.1 vCPU-hours."]}}